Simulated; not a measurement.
{"defect": "a vacancy of Si", "passivant": "4 H", "place": "3.4 Å into the Si₀.₇₅Ge₀.₂₅ from interface 1, the (001) interface of Si₀.₇₅Ge₀.₂₅ under Si", "stack": "Si₀.₇₅Ge₀.₂₅ on Si(001)", "series": ["H at one Si vacancy (at Si97, a vacancy of Si) in a stack of Si₀.₇₅Ge₀.₂₅ on Si(001), by the number of passivating atoms"], "model": "The clean cell has 240 atoms and is 12.2 × 12.2 Å in the plane. It repeats 17 Å of Si₀.₇₅Ge₀.₂₅ and 16 Å of Si, with no vacuum. The cell is a coherent (001) superlattice of 17 Å of Si₀.₇₅Ge₀.₂₅ and 16 Å of Si, with Si's r²SCAN lattice constant in the plane (a = 5.444 Å). The Si₀.₇₅Ge₀.₂₅ is compressed by 0.9%. The alloy is quasi-random, with nearly its mean composition in each plane, and its band edges are those of a small cell that was chosen to match larger random ones'. It was built from the ideal lattices, and r²SCAN relaxed its atoms and, with the alloy ordered, its period.", "method": "Plane-wave PAW DFT in our DFT code, with waves that fade out about a cutoff of 510 eV and end at 561, the one k-point (¼, ¼, ¼) and 0.01 eV of Gaussian smearing. The meta-GGA r²SCAN and the screened hybrid HSE06 each relaxed all the atoms, at a fixed lattice. The learned potential PET-MAD, which knows no charge, relaxed 62 starts of the bare defect and 56 with the passivant, and proposed their forms. Rough neutral single points, and then the relaxed states' orbitals, suggested which charges could be stable with the Fermi level between about -0.2 and 1.1 eV on HSE06's scale below. No charge past ±4 was tried, nor past ±2 in a cell that differs from the clean one only by an O atom or an added H. r²SCAN relaxed the likeliest forms, and any that were built by rule, with the charge +2, +1, 0, −1, −2, −3 or −4 when bare and +2, +1 or 0 with the passivant. In each charge that the bare defect or the passivated one held, it also relaxed any new form among the lowest two that another learned potential found from those forms and 32 or more distortions. For the bare and the passivated defect that search had two rounds, whose starts and forms are counted together, repeats included. The second had more and other distortions, and handed up to twice as many forms to r²SCAN. HSE06 relaxed the lowest of them, and further starts. Each charge's lowest state was then solved again with a free spin and a search for lower electronic states. A charge counts only if it stays at the defect, and its periodic images are removed by this study's own solution of Komsa and Pasquarello's model for layered dielectrics. The single points are only of the charges that HSE06 holds. So small a cell can't show a shallow level. A layer's band edges are calculated apart, in the same functional on a k-mesh, and lined up by the potential at its inner atoms. They are the bulk material's, and lack a thin layer's confinement, though a monolayer's are those of the lone sheet. A crystal's have r²SCAN's shift from spin–orbit coupling, which nothing else has, and a glass's lie in the tails of its bands. No energy has vibrations or temperature.", "known_errors": "Against 10 measured activation energies of H₂'s reaction with dangling bonds and of the H's loss, with zero-point terms, HSE06 was 0.35 eV off on average (16% of their size). That missed our marks, but beat predicting no change between like cases. The others' mean misses were: HISS 0.36 eV (17%), r²SCAN 0.39 eV (18%). At the Si and Ge of a channel, its barriers counted from H₂ in the gas were on average 0.33 eV too low (21%), and its energies to free an H atom 0.48 eV too high (18%). Some of the measured barriers count from H₂ dissolved in the oxide, which could move that first error by 0.1 eV (6%) either way. Those are all in Si, SiGe, SiC or SiO₂, and no other material's, passivant's or step's energy was checked. r²SCAN's anharmonic X–H stretches were on average 2.6% from 12 measured ones, some of them on free surfaces. That failed our check, as it did no better between like cases than predicting no change. Against 10 measured levels of dangling bonds at Si and SiC under SiO₂, HSE06 was 0.58 eV off on average (28% of the gap). That failed our check, as it did no better between like cases than predicting no change. On Si its +1/0 levels were on average 0.31 eV too low (28%), and its 0/−1 levels 0.13 eV too high (12%). On SiC those of a C adatom over a second-layer C, which may not be the measured centre, were 2.01 eV too high (62%). Against 46 measured levels of main-group defects in bulk crystals, placed in the middle of such stacks' channels, HSE06 gave a value for 43, and was 0.13 eV off on average (7% of the gap). That missed our marks, but beat predicting no change between like cases. Against 24 measured levels of transition metals placed likewise, HSE06 was 0.18 eV off on average (13% of the gap). That passed our check. Against 7 measured valence offsets of heterojunctions, HSE06 was 0.12 eV off on average (23% of their size). That missed our marks, but beat predicting no change between like cases. HSE06's isotropic hyperfine couplings were a median of 22% from 9 measured ones. That missed our marks, but beat predicting no change between like cases. This stack's HSE06 barrier for holes from Si₀.₇₅Ge₀.₂₅ into Si, as a mean over its interfaces, is 0.04 eV (21%) over the median of 4 laboratories' measurements. A 4×4 k-mesh moved r²SCAN's formation energies of seven defects by up to 0.03 eV (about 1%) in a stack on Si that is 12 Å wide, and a Si vacancy's by 0.18 eV (about 5%) in one of 11 Å. The search for forms had one round unless the method says two, and it can miss a lower one, above all in a glass. After one round, a harder search put some charge over 0.1 eV lower in r²SCAN in 18 of 70 random defects, by 0.55 eV on average (19% of those formation energies) and up to 1.3. After two, a third round did so in 8 of 50 others, by 0.47 eV on average (23% of those formation energies) and up to 1.0. A state with fewer than two unpaired electrons had our DFT code's light search for lower electronic states, and its standard one lowered none of 180 such states. In 139 defects, VASP's r²SCAN levels on the same structures differed by 0.02 eV on average (0.8% of the first layer's HSE06 gap). In 73 cases drawn at random, a wider search from another seed found a passivated form over 0.1 eV lower in r²SCAN for 21, by up to 3.44 eV (74% of its binding energy). In 69 cases, VASP's r²SCAN binding energy on the same structures differed by 0.03 eV on average (0.5%).", "notes": ["The lone interstitial: In HSE06's charge +1 it brings the new bonds Si56–H241 and Si66–H241. In HSE06's charge −1 it brings the new bond Si62–H241.", "Bare: In r²SCAN charge 0 lies 0.53 eV lower, by its relaxation alone, once the defect has moved to a site nearby, which isn't counted here.", "Bare: In r²SCAN charge −1 lies 0.64 eV lower, by its relaxation alone, once the defect has moved to a site nearby, which isn't counted here.", "Bare: At a level outside the gap of Si₀.₇₅Ge₀.₂₅, one of the two charges would in time give its carrier to those bands. It stays at the defect here, since this thin cell's gap is wider or its own atoms hold it.", "With the passivant: Other charges were tried only in r²SCAN, which gave none that HSE06 took up. This cell can't show a shallow level."], "conventions": "Edges, levels and orbitals count from each functional's own valence edge of Si₀.₇₅Ge₀.₂₅, where that layer comes nearest to the bare defect, though a lone interstitial inside that layer counts from the edge at its own place. A built-in field makes that edge vary with depth, which moves any energy that changes the charge. A binding energy is what it takes to remove the passivant, and a reaction energy is negative where passivation gives energy off. An energy at an edge or at mid-gap has the Fermi level there in Si₀.₇₅Ge₀.₂₅, and each defect in its lowest held charge. Atoms keep their numbers in the clean stack, added ones follow those, and z runs across the layers. Each near atom is at its periodic image nearest the defect, so a bond may cross the cell's edge. An IAO charge is an atom's charge in our DFT code's intrinsic atomic orbitals.", "band_edges_eV": {"HSE06": {"Si₀.₇₅Ge₀.₂₅": {"valence": 0.0, "conduction": 0.91}, "Si": {"valence": -0.26, "conduction": 0.87}}, "HISS": {"Si₀.₇₅Ge₀.₂₅": {"valence": 0.0, "conduction": 1.17}, "Si": {"valence": -0.28, "conduction": 1.13}}, "TASK": {"Si₀.₇₅Ge₀.₂₅": {"valence": 0.0, "conduction": 0.83}, "Si": {"valence": -0.25, "conduction": 0.76}}, "r²SCAN": {"Si₀.₇₅Ge₀.₂₅": {"valence": 0.0, "conduction": 0.57}, "Si": {"valence": -0.24, "conduction": 0.52}}, "G₀W₀ from HSE06, in the bulk crystal, on HSE06's scale, with no like correction to the defect's levels": {"known_error": "G₀W₀'s edges aren't shown to be better than the hybrids'. It has no vertex terms or vibrations, its gap of Si is 1.41 eV, or 26% over the 1.12 measured at room temperature, and a start from r²SCAN made seven crystals' gaps 6 to 15% narrower.", "Si₀.₇₅Ge₀.₂₅": {"valence": -0.55, "conduction": 0.62}, "Si": {"valence": -0.81, "conduction": 0.6}}}, "binding_energy_eV": {"against 4 free H atoms": {"with both in charge 0": {"HSE06": 11.84, "HISS": 12.65, "r²SCAN": 11.95}, "at the valence edge": {"HSE06": 11.84, "HISS": 12.6, "r²SCAN": 11.95}, "at mid-gap": {"HSE06": 11.71, "HISS": 12.65, "r²SCAN": 11.72}, "at the conduction edge": {"HSE06": 10.8, "HISS": 11.52, "r²SCAN": 11.15}}, "against 4 separate atoms of interstitial H, as found at one place 8.3 Å into the Si₀.₇₅Ge₀.₂₅": {"at the valence edge, where HSE06 gives that the charge +1": {"HSE06": 7.17, "r²SCAN": 7.76}, "at mid-gap, where HSE06 gives that the charge +1": {"HSE06": 8.87, "r²SCAN": 8.39}, "at the conduction edge, where HSE06 gives that the charge −1": {"HSE06": 6.17, "r²SCAN": 6.68}}}, "reaction_energy_at_mid-gap_eV": {"exchanging atoms with H₂ molecules": {"HSE06": -2.65, "HISS": -3.6, "r²SCAN": -2.38}}, "effect on the gap of Si₀.₇₅Ge₀.₂₅": {"bare, it has a deep level in the gap; with the passivant, it is neutral across the gap": ["HSE06", "HISS", "r²SCAN"]}, "lowest_held_charges_as_the_Fermi_level_rises_through_that_gap": {"bare": {"HSE06": ["0", "−2"], "HISS": ["+1", "0", "−2"], "TASK": ["0", "−2"], "r²SCAN": ["0", "−2"]}, "passivated": {"HSE06": ["0"], "HISS": ["0"], "r²SCAN": ["0"]}}, "charge_transition_levels_eV": {"bare": {"+2/+1": {"HSE06": -0.25, "HISS": -0.17, "TASK": -0.35, "r²SCAN": -0.26}, "+1/0": {"HSE06": -0.2, "HISS": 0.04, "TASK": -0.32, "r²SCAN": -0.23}, "0/−1, which are never the lowest together in HSE06": {"HSE06": 0.62, "HISS": 0.8, "TASK": 0.53, "r²SCAN": 0.41}, "0/−2": {"HSE06": 0.39, "HISS": 0.61, "TASK": 0.22, "r²SCAN": 0.17}, "−1/−2, which are never the lowest together in HSE06": {"HSE06": 0.16, "HISS": 0.43, "TASK": -0.09, "r²SCAN": -0.08}}, "passivated": "No deep level was found."}, "agreement_of_the_functionals": {"spread_of_the_binding_energy_at_mid-gap": "0.94 eV, or 8% of HSE06's binding energy", "all_give_the_reaction_with_the_elements_one_sign": true, "all_give_one_effect_on_the_gap": true}, "bare_at_mid-gap_in_HSE06": [{"charge": "−2", "net_spin_moment_mu_B": 0, "atoms": [{"atom": "Si82", "bonds_angstrom": {"Si102": 2.51, "Si107": 2.535, "Si87": 2.545}, "bond_angles_degrees": [91.6, 92.4, 92.7], "iao_charge": 0.14, "iao_charge_in_the_clean_stack": 0.07}, {"atom": "Si107", "bonds_angstrom": {"Si95": 2.353, "Si118": 2.361, "Si114": 2.427, "Si82": 2.535}, "bond_angles_degrees": [102.0, 104.1, 107.4, 107.5, 109.1, 125.4], "iao_charge": -0.06, "iao_charge_in_the_clean_stack": 0.0}, {"atom": "Si102", "bonds_angstrom": {"Si92": 2.36, "Si112": 2.363, "Si117": 2.407, "Si82": 2.51}, "bond_angles_degrees": [101.9, 102.9, 106.7, 108.0, 110.1, 126.6], "iao_charge": -0.06, "iao_charge_in_the_clean_stack": 0.0}, {"atom": "Si87", "bonds_angstrom": {"Si74": 2.354, "Si77": 2.358, "Si94": 2.419, "Si82": 2.545}, "bond_angles_degrees": [102.4, 102.5, 106.8, 109.3, 109.8, 124.7], "iao_charge": -0.06, "iao_charge_in_the_clean_stack": 0.0}, {"atom": "Ge72", "bonds_angstrom": {"Si90": 2.407, "Si62": 2.409, "Ge70": 2.54}, "bond_angles_degrees": [98.4, 98.5, 107.1], "iao_charge": -0.15, "iao_charge_in_the_clean_stack": -0.07}, {"atom": "Ge78", "bonds_angstrom": {"Si88": 2.413, "Si67": 2.418, "Si63": 2.453}, "bond_angles_degrees": [97.3, 99.3, 108.2], "iao_charge": -0.23, "iao_charge_in_the_clean_stack": -0.09}, {"atom": "Ge93", "bonds_angstrom": {"Si110": 2.406, "Si103": 2.407, "Ge86": 2.541}, "bond_angles_degrees": [98.5, 98.5, 107.4], "iao_charge": -0.15, "iao_charge_in_the_clean_stack": -0.07}], "distances_across_the_defect_angstrom": {"Si82–Si102": 2.51, "Si82–Si107": 2.53, "Si82–Si87": 2.54, "Si107–Si102": 3.62, "Si102–Si87": 3.66, "Si107–Si87": 3.67}, "new_bonds_angstrom": {"Si82–Si87": 2.54, "Si82–Si102": 2.51, "Si82–Si107": 2.53}, "broken_bonds_angstrom": {"Ge72–Si82": 2.76, "Ge78–Si82": 2.89, "Si82–Ge93": 2.77}, "largest_move_of_a_host_atom_angstrom": {"within 5 Å": 1.45, "beyond": 0.26}, "localised_orbitals": [{"eV": 0.41, "spin": "both", "filling": 1.0, "share_on_the_near_atoms": 0.44, "largest_shares": {"Ge93": 0.14, "Ge78": 0.06, "Si87": 0.06, "Si82": 0.04}}, {"eV": 0.52, "spin": "both", "filling": 1.0, "share_on_the_near_atoms": 0.45, "largest_shares": {"Ge78": 0.12, "Ge72": 0.12, "Si107": 0.05, "Si90": 0.05}}], "included_correction_for_periodic_images_eV": 0.15}], "passivated_in_HSE06": [{"charge": "0", "net_spin_moment_mu_B": 0, "atoms": [{"atom": "H241", "bonds_angstrom": {"Si82": 1.467}, "iao_charge": -0.09}, {"atom": "H242", "bonds_angstrom": {"Si107": 1.47}, "iao_charge": -0.09}, {"atom": "H243", "bonds_angstrom": {"Si102": 1.471}, "iao_charge": -0.09}, {"atom": "H244", "bonds_angstrom": {"Si87": 1.471}, "iao_charge": -0.09}, {"atom": "Si82", "bonds_angstrom": {"H241": 1.467, "Ge72": 2.365, "Ge78": 2.367, "Ge93": 2.371}, "bond_angles_degrees": [105.0, 105.7, 106.5, 111.7, 113.2, 113.9], "iao_charge": 0.17, "iao_charge_in_the_clean_stack": 0.07}, {"atom": "Si107", "bonds_angstrom": {"H242": 1.47, "Si118": 2.337, "Si95": 2.339, "Si114": 2.339}, "bond_angles_degrees": [104.0, 105.9, 106.4, 112.3, 112.9, 114.4], "iao_charge": 0.1, "iao_charge_in_the_clean_stack": 0.0}, {"atom": "Si102", "bonds_angstrom": {"H243": 1.471, "Si117": 2.336, "Si112": 2.339, "Si92": 2.343}, "bond_angles_degrees": [105.0, 105.6, 105.7, 111.4, 114.0, 114.1], "iao_charge": 0.1, "iao_charge_in_the_clean_stack": 0.0}, {"atom": "Si87", "bonds_angstrom": {"H244": 1.471, "Si74": 2.332, "Si77": 2.338, "Si94": 2.339}, "bond_angles_degrees": [104.9, 105.8, 105.8, 112.0, 113.3, 114.1], "iao_charge": 0.1, "iao_charge_in_the_clean_stack": 0.0}], "distances_across_the_defect_angstrom": {"Si82–Si87": 4.14, "Si82–Si107": 4.16, "Si107–Si102": 4.17, "Si82–Si102": 4.19, "Si102–Si87": 4.24, "Si107–Si87": 4.25}, "new_bonds_angstrom": {"Si82–H241": 1.47, "Si87–H244": 1.47, "Si102–H243": 1.47, "Si107–H242": 1.47}, "largest_move_of_a_host_atom_angstrom": {"within 5 Å": 0.22, "beyond": 0.05}, "included_correction_for_periodic_images_eV": 0.0, "near_atoms_angstrom": {"H241": [-0.22, 0.82, -0.66], "H242": [0.8, 0.27, 0.7], "H243": [-0.85, -0.26, 0.65], "H244": [0.27, -0.83, -0.7], "Si82": [-0.64, 1.96, -1.49], "Si107": [1.96, 0.69, 1.51], "Si102": [-1.99, -0.64, 1.5], "Si87": [0.64, -1.98, -1.54], "Si95": [3.64, 1.27, -0.01], "Si94": [1.23, -3.66, -0.03], "Ge93": [-1.22, 3.68, 0.03], "Si92": [-3.7, -1.22, 0.0], "Ge72": [-2.46, 1.21, -2.78], "Si114": [2.45, -1.2, 2.8], "Si117": [-1.24, -2.42, 2.81], "Si112": [-2.47, 1.24, 2.8], "Si118": [1.24, 2.49, 2.8], "Si74": [2.43, -1.25, -2.85], "Si77": [-1.25, -2.47, -2.82], "Ge78": [1.25, 2.47, -2.83], "Si104": [2.98, -3.0, 1.39], "Ge84": [4.22, -0.57, -1.42], "Si88": [3.05, 3.08, -1.38], "Si127": [0.6, -1.79, 4.14], "Si122": [-0.61, 1.85, 4.13]}}], "hydrogen's_vibrations_in_r²SCAN": {"charge": "0", "stretches_with_only_that_bond's_atoms_moving_per_cm": [{"bond": "Si87–H244", "length_angstrom": 1.469, "with_H": {"harmonic": 2299, "anharmonic_fundamental": 2227}, "with_D": {"harmonic": 1654, "anharmonic_fundamental": 1617}}], "harmonic_modes_of_its_H_with_all_other_atoms_held_per_cm": [465, 477, 479, 587, 605, 609, 620, 633, 2252, 2259, 2268, 2311], "their_zero_point_energy_eV": {"H": 0.841, "D": 0.595}}, "higher_forms_with_the_passivant": {"charge 0": {"r²SCAN": [{"eV_higher": 1.26, "net_spin_moment_mu_B": 0, "new_bonds_angstrom": {"Si82–H241": 1.47, "Si87–H242": 1.48, "Si92–H243": 1.48, "Si102–Si107": 2.5, "Si102–H244": 1.47}, "broken_bonds_angstrom": {"Si92–Si102": 3.63}}]}}, "charges_tried_and_not_held_with_the_passivant": {"r²SCAN": {"+2": "a hole lay in the stack's own filled states, wholly or in part", "+1": "a hole lay in the stack's own filled states, wholly or in part"}}, "run_times": ["r²SCAN relaxation in our DFT code, 103 runs (239 to 241 atoms): 38 to 1,475 s each on 16 vCPUs (AMD EPYC, Intel Xeon).", "search of the defect's forms with the learned potential PET-MAD, 6 runs (239 to 243 atoms): 247 to 401 s each on 16 vCPUs (AMD EPYC, Intel Xeon).", "r²SCAN single point with a search for lower states in our DFT code, 9 runs (239 to 241 atoms): 121 to 580 s each on 16 vCPUs (AMD EPYC, Intel Xeon).", "r²SCAN rough single points on the proposed forms in our DFT code, 15 runs (239 to 243 atoms): 20 to 139 s each on 16 vCPUs (AMD EPYC, AMD EPYC 9755, Intel Xeon, Intel Xeon 6975P-C).", "relaxations with a learned potential, and not DFT, 18 runs (239 to 243 atoms): 5 to 15 s each on one shared H100.", "HSE06 relaxation in our DFT code, 13 runs (239 to 241 atoms): 14 to 42 s each on one H200.", "HSE06 single point with a search for lower states in our DFT code, 9 runs (239 to 241 atoms): 33 to 57 s each on one H200.", "HISS single point with a search for lower states in our DFT code, 6 runs (239 to 240 atoms): 47 to 59 s each on one H200.", "TASK single point with a search for lower states in our DFT code, 6 runs (239 to 240 atoms): 140 to 595 s each on 16 vCPUs (AMD EPYC, Intel Xeon).", "r²SCAN relaxation in our DFT code, 11 runs (243 atoms): 9 to 21 s each on one H100.", "r²SCAN single point with a search for lower states in our DFT code (243 atoms): 14 s on one H100.", "HSE06 relaxation in our DFT code (243 atoms): 19 s on one H100.", "HSE06 single point with a search for lower states in our DFT code (243 atoms): 37 s on one H100.", "HISS single point with a search for lower states in our DFT code (243 atoms): 57 s on one H100.", "r²SCAN displacements of hydrogen in our DFT code (243 atoms): 1,920 s on 16 vCPUs (Intel Xeon 6975P-C)."]}